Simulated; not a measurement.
{"formula": "C18H22CuN4O6", "space_group": "P-1", "property": "electric field gradients and quadrupole couplings", "method": {"name": "r²SCAN+rVV10", "program": "dft", "known_error": "In our tests on 74 crystals, none a known magnet or with a U, 83 quadrupole couplings lay typically 10% from the measured ones, but small ones can be far off, and in four salts with nearly degenerate d orbitals Fe's Mössbauer splittings were mostly 1.6 to 3 times too large."}, "notes": ["The gradients are for atoms at rest. Vzz is the tensor's principal value of largest size. A coupling is the size of eQVzz/h, for the isotope's tabulated quadrupole moment Q (Stone, IAEA, INDC(NDS)-0833, 2021). A site's number counts its element's sites in the structure's order.", "The gradients are those of the magnetic state, whose order, uneven filling of the orbitals or slight distortion can give a site a gradient or an asymmetry that the structure's symmetry forbids. Where it makes a site's atoms differ, the largest is given. An NQR line leaves out the hyperfine field of that order, which would split it.", "Our tests had no ²H, and no ¹⁴N in a molecule. Where water or a CH₃, NH₃ or NH₄ group turns, a measured coupling is an average, and can be far smaller.", "The remaining notes are on the crystal's structure and ground state.", "r²SCAN binds monovalent Cu in oxides too weakly against divalent Cu and the metal, by about 0.1 eV for each Cu atom in our test against measurement. So it makes Cu₂O unstable against CuO and Cu, though the real one is stable.", "Without a U, the gap in r²SCAN+rVV10 of a compound with moments on an open d shell can be several times too narrow.", "r²SCAN+rVV10 can choose the wrong magnetic order, or give one to a crystal that really has none."], "caution": "Some of these results are doubtful; see the notes after them.", "structure": {"cell": {"a": 7.118, "b": 8.381, "c": 8.549, "alpha": 75.06, "beta": 71.28, "gamma": 81.17}, "sites": [["N", "2i", 0.1364, 0.207, 0.9556], ["N", "2i", 0.3734, 0.6605, 0.8628], ["H", "2i", -0.0128, 0.6946, 0.5095], ["H", "2i", 0.0406, 0.2203, 0.2067], ["H", "2i", 0.088, 0.8703, 0.5187], ["H", "2i", 0.1845, 0.4866, 0.1581], ["H", "2i", 0.2502, 0.6951, 0.4642], ["H", "2i", 0.2485, 0.2203, 0.6975], ["H", "2i", 0.3099, 0.0664, 0.3304], ["H", "2i", 0.3306, 0.7117, 0.967], ["H", "2i", 0.4045, 0.478, 0.6289], ["H", "2i", 0.4524, 1.0103, 0.6517], ["H", "2i", 0.4853, 0.9359, 0.8567], ["Cu", "1a", 0, 0, 0], ["C", "2i", 0.1148, 0.7705, 0.4518], ["C", "2i", 0.1225, 0.282, 0.0809], ["C", "2i", 0.1274, 0.8388, 0.2677], ["C", "2i", 0.2033, 0.4295, 0.0532], ["C", "2i", 0.2379, 0.2805, 0.7978], ["C", "2i", 0.3057, 0.5074, 0.8878], ["C", "2i", 0.3251, 0.4273, 0.7584], ["C", "2i", 0.468, 0.0831, 0.2722], ["C", "2i", 0.4951, 0.749, 0.7169], ["O", "2i", 0.0072, 0.0466, 0.7622], ["O", "2i", 0.2585, 0.7822, 0.1552], ["O", "2i", 0.4318, 0.3021, 0.4134]], "relaxed_in": "r²SCAN+rVV10", "starting_structure": "a measured one from the Crystallography Open Database"}, "values": {"sites": {"N1": {"Vzz_1e21_V_per_m2": -4.83, "asymmetry": 0.12, "isotope": "14N", "quadrupole_coupling_size_MHz": 2.39, "highest_NQR_line_MHz": 1.86}, "N2": {"Vzz_1e21_V_per_m2": -5.99, "asymmetry": 0.58, "isotope": "14N", "quadrupole_coupling_size_MHz": 2.96, "highest_NQR_line_MHz": 2.65}, "H1": {"Vzz_1e21_V_per_m2": 2.75, "asymmetry": 0.03, "isotope": "2H", "quadrupole_coupling_size_MHz": 0.19, "highest_NQR_line_MHz": 0.144}, "H2": {"Vzz_1e21_V_per_m2": 2.83, "asymmetry": 0.06, "isotope": "2H", "quadrupole_coupling_size_MHz": 0.196, "highest_NQR_line_MHz": 0.15}, "H3": {"Vzz_1e21_V_per_m2": 2.76, "asymmetry": 0.04, "isotope": "2H", "quadrupole_coupling_size_MHz": 0.191, "highest_NQR_line_MHz": 0.145}, "H4": {"Vzz_1e21_V_per_m2": 2.81, "asymmetry": 0.08, "isotope": "2H", "quadrupole_coupling_size_MHz": 0.194, "highest_NQR_line_MHz": 0.15}, "H5": {"Vzz_1e21_V_per_m2": 2.83, "asymmetry": 0.03, "isotope": "2H", "quadrupole_coupling_size_MHz": 0.196, "highest_NQR_line_MHz": 0.148}, "H6": {"Vzz_1e21_V_per_m2": 2.78, "asymmetry": 0.04, "isotope": "2H", "quadrupole_coupling_size_MHz": 0.192, "highest_NQR_line_MHz": 0.146}, "H7": {"Vzz_1e21_V_per_m2": 2.85, "asymmetry": 0.04, "isotope": "2H", "quadrupole_coupling_size_MHz": 0.197, "highest_NQR_line_MHz": 0.149}, "H8": {"Vzz_1e21_V_per_m2": 2.77, "asymmetry": 0.23, "isotope": "2H", "quadrupole_coupling_size_MHz": 0.191, "highest_NQR_line_MHz": 0.155}, "H9": {"Vzz_1e21_V_per_m2": 2.97, "asymmetry": 0.03, "isotope": "2H", "quadrupole_coupling_size_MHz": 0.205, "highest_NQR_line_MHz": 0.156}, "H10": {"Vzz_1e21_V_per_m2": 2.75, "asymmetry": 0.03, "isotope": "2H", "quadrupole_coupling_size_MHz": 0.19, "highest_NQR_line_MHz": 0.144}, "H11": {"Vzz_1e21_V_per_m2": 2.75, "asymmetry": 0.04, "isotope": "2H", "quadrupole_coupling_size_MHz": 0.19, "highest_NQR_line_MHz": 0.144}, "Cu": {"Vzz_1e21_V_per_m2": -4.04, "asymmetry": 0.61, "Vzz_axis": "at 90° to its shortest bond (to O)", "isotope": "63Cu", "quadrupole_coupling_size_MHz": 21.5, "highest_NQR_line_MHz": 11.4}, "C1": {"Vzz_1e21_V_per_m2": 0.76, "asymmetry": 0.82}, "C2": {"Vzz_1e21_V_per_m2": 2.95, "asymmetry": 0.93}, "C3": {"Vzz_1e21_V_per_m2": 3.88, "asymmetry": 0.47}, "C4": {"Vzz_1e21_V_per_m2": 2.1, "asymmetry": 0.26}, "C5": {"Vzz_1e21_V_per_m2": 3.36, "asymmetry": 0.92}, "C6": {"Vzz_1e21_V_per_m2": -3.33, "asymmetry": 0.7}, "C7": {"Vzz_1e21_V_per_m2": 2.58, "asymmetry": 0.41}, "C8": {"Vzz_1e21_V_per_m2": 0.85, "asymmetry": 0.33}, "C9": {"Vzz_1e21_V_per_m2": 3.72, "asymmetry": 0.67}, "O1": {"Vzz_1e21_V_per_m2": 10.2, "asymmetry": 0.54, "isotope": "17O", "quadrupole_coupling_size_MHz": 6.3, "highest_NQR_line_MHz": 1.8}, "O2": {"Vzz_1e21_V_per_m2": -13.9, "asymmetry": 0.35, "isotope": "17O", "quadrupole_coupling_size_MHz": 8.63, "highest_NQR_line_MHz": 2.53}, "O3": {"Vzz_1e21_V_per_m2": -15.8, "asymmetry": 0.08, "isotope": "17O", "quadrupole_coupling_size_MHz": 9.76, "highest_NQR_line_MHz": 2.92}}}, "ground_state": {"method": "r²SCAN+rVV10", "program": "dft", "energy_above_hull_meV_per_atom": 163, "magnetic_order": "ferromagnetic", "kind_of_order_is_decided_in_this_method": false}, "notes_on_the_results": {"notes": ["By Löwdin's projections, Cu's d orbitals hold 9.33 electrons, and dxy + dx²−y² − (dxz + dyz)/2 − dz² is −0.54, with z along the axis of Vzz. These counts move charge from anions to cations, so they compare only between sites with like neighbours, and to about 0.03 electron. A positive imbalance makes Vzz more positive, but uneven p orbitals, which aren't counted, often outweigh it.", "Where the asymmetry is near 1, Vzz's sign and axis say little.", "The remaining notes are on the crystal's structure and ground state.", "Its volume ends 9% smaller and its cell's a ends 7% shorter than in the measured structure from which it began. The calculation leaves out thermal and zero-point expansion.", "The magnetic order is undecided, since the lowest states are too close to rank with confidence. The spins lie 7.1 Å or more apart and hardly couple, so they would be paramagnetic at all but the lowest temperatures."]}, "run_times": {"this_property": ["r²SCAN+rVV10 single point with electric field gradients (51 atoms, 96 k-points, spin-polarised): 1.7 min on 16 vCPUs (Intel Xeon).", "r²SCAN+rVV10 single point (51 atoms, 96 k-points, spin-polarised): 77 s on 16 vCPUs (AMD EPYC).", "Together these used 48 vCPU-minutes."]}}